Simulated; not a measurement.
{"material": "amorphous Si₆₁B₂₁P₁₈ oxide", "family": "silicate glasses and oxynitrides", "design": {"base": "Si", "second": "P", "second_percent": 18, "third": "B", "third_percent": 21, "fourth": null, "fourth_percent": 0, "nitrogen": 0}, "nominal_atomic_percent": {"B": 7.04, "O": 66.5, "P": 6.03, "Si": 20.44}, "method": "One cell of this glass, which learned potentials quenched from the melt and DFT then relaxed. One cell's values scatter about the glass's. Springs kept the hot anions from pairing. So fast a quench leaves more disorder than a real glass has, and the composition may really crystallise or unmix. VASP then calculated the cells in r²SCAN+rVV10 at one k-point, without spin. A cell counts as relaxed if no force is over 0.15 eV/Å. A learned potential proposes how the ions follow a strain or a field, and directions in which it slides are pinned. That can leave one cell's modulus a fifth too high. The moduli are Voigt's averages, an upper bound. Neighbours are counted within 1.32 times the cation's usual distance to its three nearest anions, and their means are over the cations. The mean bond length averages each kind of bond's median. The formation energy is from the elements' crystals and molecules, whose runs had their own cutoff and k-meshes, with no correction. The electrons' responses are plain r²SCAN's. The spectrum is of independent electrons on a finer mesh, with the empty bands raised by HSE06's shift. Tauc's line is fitted where α is 30,000 to 200,000 per cm, and no gap is given where it ends well below the cells' lowest transitions. The index is at 633 nm, from ε∞ in a finite field, with that spectrum's dispersion.", "check_against_measurements": {"summary": "Against measurements on dense films and bulk glasses of oxides and oxynitrides, this method's mean error, and its root-mean-square error in a change, were: density 1% low and 5% (45 cases); Young's modulus 18% low and 21% (29 cases); index 1% high and 3% (34 cases); dielectric constant κ 3% low and 37% (76 cases); Tauc gap 13% low and 23% (31 cases, and 1 with no value). Over amorphous materials of all sorts, they were 1% high and 2% for 50 bond lengths, and 1% high and 13% for 53 coordination numbers. No formation energy or thermal conductivity was compared.", "properties": {"density": {"bar": "met", "least_change_taken_as_resolved": "12%"}, "Young's modulus": {"bar": "missed, with an error in a change of 21% (23% among films), against a bar of 11% and 64% for predicting no change", "least_change_taken_as_resolved": "26%"}, "refractive index": {"bar": "missed, with an error in a change of 4.1% among films, against a bar of 3.5% and 19% for predicting no change", "least_change_taken_as_resolved": "7%"}, "dielectric constant κ": {"bar": "missed, with an error in a change of 37% (45% among films), against a bar of 15% and 90% for predicting no change", "least_change_taken_as_resolved": "45%"}, "Tauc gap": {"bar": "missed, with an error in a change of 23%, against a bar of 9% and 39% for predicting no change", "least_change_taken_as_resolved": "26%"}, "mean bond length": {"bar": "missed, with an error in a change of 2.7% among films, against a bar of 2% and 22% for predicting no change", "least_change_taken_as_resolved": "4%"}, "mean coordination number": {"bar": "missed, with an error in a change of 13% (15% among films), against a bar of 10% and 69% for predicting no change", "least_change_taken_as_resolved": "17%"}}}, "atoms_in_the_cell": {"B": 8, "O": 69, "P": 6, "Si": 21}, "density_g_per_cm3": 2.17, "youngs_modulus_gpa": 52.594, "mean_coordination": 3.829, "mean_bond_length_angstrom": 1.56, "formation_energy_ev_per_atom": -2.745, "static_dielectric_constant": 3.764, "refractive_index": 1.464, "tauc_gap_ev": 8.253, "bulk_modulus_gpa": 32.909, "shear_modulus_gpa": 21.317, "electronic_dielectric_constant": 2.12, "hse06_gap_between_levels_at_gamma_ev": 6.453, "failures": [], "structure_from_the_learned_potential": {"cubic_cell_side_angstrom": 11.506, "positions_angstrom": {"B": [[7.927, 3.873, 7.341], [10.158, 8.932, 2.3], [2.677, 10.895, 9.593], [3.908, 3.615, 7.998], [3.937, 1.783, 6.398], [0.732, 7.018, 5.567], [10.511, 4.684, 11.114], [10.368, 7.35, 4.133]], "O": [[7.105, 2.613, 3.845], [5.715, 8.546, 4.909], [5.42, 8.103, 2.379], [4.754, 10.455, 3.322], [2.551, 10.213, 5.718], [3.918, 2.395, 11.343], [10.57, 10.716, 10.724], [7.181, 4.479, 8.316], [4.465, 4.487, 7.111], [8.817, 9.048, 7.834], [10.2, 8.594, 3.633], [7.752, 4.846, 10.827], [9.798, 3.725, 0.273], [10.802, 8.166, 1.394], [10.364, 6.005, 11.441], [9.963, 6.271, 3.413], [2.028, 1.137, 5.364], [1.081, 3.459, 3.238], [8.164, 4.936, 1.969], [3.74, 4.032, 9.278], [2.793, 6.843, 10.134], [4.695, 9.544, 7.155], [4.25, 2.587, 5.33], [4.012, 7.188, 6.324], [11.144, 9.837, 8.348], [3.22, 5.132, 4.945], [9.207, 11.388, 8.618], [2.594, 4.662, 0.017], [7.314, 9.772, 3.324], [8.329, 6.726, 8.867], [1.248, 6.646, 0.64], [11.466, 8.228, 10.388], [10.064, 3.616, 3.131], [1.591, 10.343, 10.228], [7.223, 3.282, 6.305], [3.688, 11.469, 10.291], [8.198, 4.806, 4.611], [2.137, 10.927, 3.38], [7.347, 2.729, 0.74], [9.282, 3.759, 7.382], [9.829, 10.586, 6.287], [11.057, 1.549, 4.0], [5.782, 4.627, 4.789], [3.567, 0.36, 1.407], [3.54, 2.348, 7.616], [8.394, 0.743, 10.923], [1.658, 2.569, 10.067], [3.651, 6.646, 1.043], [10.155, 1.461, 6.324], [9.519, 10.068, 1.949], [6.564, 7.72, 7.173], [4.387, 0.49, 6.456], [7.731, 0.441, 1.944], [7.448, 7.678, 0.279], [1.379, 6.385, 6.623], [11.297, 4.326, 10.071], [2.689, 10.835, 8.238], [0.251, 10.894, 4.95], [6.038, 6.516, 9.957], [1.731, 7.367, 4.638], [5.068, 8.462, 11.266], [9.12, 0.004, 4.156], [6.852, 8.819, 9.57], [0.199, 2.989, 7.855], [10.913, 7.179, 5.388], [3.231, 9.269, 1.535], [10.665, 1.704, 9.883], [11.131, 3.683, 5.36], [5.858, 0.638, 0.096]], "P": [[2.586, 6.232, 11.443], [6.419, 7.858, 10.763], [7.071, 3.716, 4.793], [9.774, 10.251, 7.727], [1.746, 11.284, 4.864], [11.351, 3.057, 3.885]], "Si": [[8.431, 10.852, 2.878], [11.319, 7.276, 0.184], [10.389, 0.384, 5.089], [3.593, 10.686, 6.919], [0.121, 9.758, 9.955], [4.325, 8.118, 1.204], [9.126, 4.921, 3.261], [3.423, 10.639, 2.42], [7.626, 8.078, 8.32], [4.386, 4.181, 5.51], [5.823, 9.236, 3.476], [8.24, 4.05, 0.625], [4.256, 0.832, 0.028], [0.193, 2.876, 9.462], [7.32, 1.133, 0.572], [10.561, 2.968, 6.71], [5.232, 8.232, 6.394], [7.342, 5.579, 9.493], [2.968, 3.405, 10.541], [2.729, 6.499, 5.648], [9.715, 0.436, 10.11]]}}, "structure_relaxed_by_dft": {"cubic_cell_side_angstrom": 11.458, "positions_angstrom": {"B": [[7.745, 3.805, 7.451], [10.323, 8.877, 2.388], [2.67, 10.747, 9.58], [3.694, 3.588, 7.677], [3.361, 1.773, 6.044], [0.816, 6.803, 5.472], [10.388, 4.627, 11.182], [10.291, 7.313, 4.197]], "O": [[7.331, 2.242, 4.054], [5.684, 8.492, 4.846], [5.39, 8.118, 2.322], [4.824, 10.474, 3.297], [2.539, 10.216, 5.708], [4.065, 2.384, 11.111], [10.517, 10.598, 10.684], [6.992, 4.439, 8.401], [4.377, 4.399, 6.801], [8.826, 8.969, 7.778], [10.451, 8.576, 3.728], [7.538, 4.872, 10.914], [9.608, 3.655, 0.29], [10.951, 8.077, 1.489], [10.232, 5.936, 0.105], [9.44, 6.491, 3.519], [2.035, 1.193, 5.464], [1.226, 3.581, 3.662], [8.015, 4.807, 2.087], [3.731, 3.96, 8.999], [2.775, 6.876, 9.998], [4.788, 9.614, 7.064], [3.914, 2.569, 4.994], [3.991, 7.233, 6.359], [11.135, 9.725, 8.317], [3.502, 5.323, 4.58], [9.221, 11.309, 8.569], [2.822, 4.668, 11.339], [7.37, 9.676, 3.301], [8.232, 6.663, 8.885], [1.25, 6.435, 0.529], [11.351, 8.091, 10.371], [10.262, 3.967, 3.127], [1.593, 10.161, 10.204], [7.066, 3.193, 6.412], [3.656, 11.348, 10.289], [8.227, 4.541, 4.726], [2.237, 11.077, 3.404], [7.2, 2.656, 0.778], [9.105, 3.714, 7.527], [9.896, 10.54, 6.263], [10.919, 1.753, 4.037], [5.838, 4.268, 4.552], [3.609, 0.5, 1.411], [3.028, 2.486, 7.262], [8.371, 0.776, 10.821], [1.704, 2.571, 10.044], [3.616, 6.727, 0.956], [10.081, 1.493, 6.372], [9.633, 9.973, 2.001], [6.563, 7.69, 7.118], [4.21, 0.636, 6.391], [7.795, 0.345, 1.869], [7.388, 7.758, 0.253], [1.515, 6.029, 6.401], [11.265, 4.289, 10.205], [2.708, 10.71, 8.225], [0.294, 11.029, 4.881], [5.919, 6.577, 9.948], [1.785, 7.403, 4.639], [5.022, 8.576, 11.191], [9.139, 11.454, 4.134], [6.813, 8.838, 9.483], [0.122, 3.052, 7.921], [10.932, 6.87, 5.329], [3.217, 9.355, 1.546], [10.695, 1.645, 9.905], [10.918, 3.794, 5.494], [5.869, 0.506, 0.068]], "P": [[2.626, 6.215, 11.286], [6.354, 7.929, 10.698], [7.115, 3.43, 4.858], [9.785, 10.173, 7.683], [1.786, 11.287, 4.87], [11.327, 3.243, 4.054]], "Si": [[8.488, 10.757, 2.86], [11.278, 7.159, 0.236], [10.336, 0.49, 5.086], [3.627, 10.71, 6.904], [0.111, 9.614, 9.935], [4.283, 8.188, 1.165], [9.001, 4.961, 3.347], [3.492, 10.72, 2.415], [7.608, 8.034, 8.282], [4.344, 4.085, 5.194], [5.853, 9.209, 3.434], [8.069, 3.998, 0.692], [4.291, 0.824, 11.436], [0.213, 2.875, 9.516], [7.302, 1.069, 0.546], [10.407, 3.009, 6.821], [5.24, 8.24, 6.354], [7.187, 5.571, 9.539], [3.074, 3.39, 10.342], [2.857, 6.467, 5.514], [9.709, 0.399, 10.071]]}}, "run_times": ["melt and quench on the learned potential PET-MAD-S 1.6 (with VASP's single points, to correct its pressure), 6 runs (96 to 104 atoms): 6,676 to 11,226 s each on 4 vCPUs (AMD EPYC).", "r²SCAN+rVV10 relaxation in VASP, 6 runs (96 to 104 atoms): 308 to 882 s each on 16 vCPUs (AMD EPYC).", "r²SCAN response to a field in VASP, 4 runs (96 to 104 atoms): 1,134 to 1,656 s each on 16 vCPUs (AMD EPYC, Intel Xeon).", "r²SCAN response to a field in VASP (again, by damped steps, as the Born charges had missed their sum rule), 4 runs (96 to 104 atoms): 1,333 to 2,253 s each on 16 vCPUs (AMD EPYC, Intel Xeon).", "r²SCAN+rVV10 force constants in VASP, 4 runs (96 to 104 atoms): 379 to 780 s each on 16 vCPUs (AMD EPYC, Intel Xeon).", "r²SCAN+rVV10 elastic constants in VASP, 6 runs (96 to 104 atoms): 854 to 1,336 s each on 16 vCPUs (AMD EPYC).", "HSE06 levels in VASP, 4 runs (96 to 104 atoms): 135 to 201 s each on 16 vCPUs (AMD EPYC, Intel Xeon).", "r²SCAN optical spectrum in VASP, 4 runs (96 to 104 atoms): 516 to 748 s each on 16 vCPUs (AMD EPYC, Intel Xeon)."]}